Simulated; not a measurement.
{"formula": "Ba4SrHf5O15", "space_group": "R-3m", "property": "lattice thermal conductivity", "of": {"temperature_K": 300}, "method": {"name": "harmonic phonons by finite displacements in r²SCAN", "program": "Our DFT code for the forces and phonopy 4.13 for the interpolation, with our own scripts for the force constants and sums", "known_error": "In our tests of r²SCAN, 11 of 136 crystals with a measured structure had an imaginary mode, and in 7 crystals whose lowest mode was at 20i to 73i cm⁻¹, VASP's lay within 9 cm⁻¹ of it."}, "notes": ["Wavevectors q are in the reciprocal axes of the conventional cell.", "The values leave out spin–orbit coupling.", "The remaining notes are on the crystal's structure and ground state.", "The gap in r²SCAN is typically 20 to 30% too narrow, by our tests."], "caution": "Some of these results are doubtful; see the notes after them.", "values": {"conductivity_W_per_m_K": null}, "structure": {"cell": {"a": 5.892, "c": 36.061}, "sites": [["Ba", "6c", 0, 0, 0.1999], ["Ba", "6c", 0, 0, 0.3996], ["Sr", "3a", 0, 0, 0], ["Hf", "3b", 0, 0, 0.5], ["Hf", "6c", 0, 0, 0.0995], ["Hf", "6c", 0, 0, 0.3003], ["O", "9e", 0.5, 0, 0], ["O", "18h", 0.1654, 0.8346, 0.9341], ["O", "18h", 0.1666, 0.8334, 0.1332]], "relaxed_in": "r²SCAN", "starting_structure": "a calculated one from the Materials Project"}, "ground_state": {"method": "r²SCAN", "program": "our DFT code", "energy_above_hull_meV_per_atom": 9, "magnetic_order": "none"}, "notes_on_the_results": {"notes": ["No conductivity was calculated, since the Boltzmann equation needs every phonon to be real.", "There are imaginary modes at 3 of the 4 wavevectors that were calculated. The lowest calculated mode is 90i cm⁻¹ at q = (0, 0, 3/2). It has 100% of its kinetic energy on O, and moves the atoms mostly perpendicular to c. O moves furthest. So the crystal would distort at 0 K, unless zero-point motion prevents it. Heat can make such a structure stable, which harmonic phonons can't show."]}, "run_times": {"this_property": ["Our DFT code, r²SCAN single point, 25 runs (25 atoms, 32 k-points): 22 to 43 s each on 4 vCPUs (AMD EPYC), summing to 15 min.", "Our DFT code, r²SCAN single point, 58 runs (50 atoms, 16 k-points): 14 to 31 s each on 16 vCPUs, summing to 22 min.", "Our DFT code, r²SCAN DFPT permittivity and Born charges with their ground state (25 atoms, 32 k-points, further k-points of its own for the field's response): 36 s on 16 vCPUs (AMD EPYC).", "phonopy, phonon spectrum and thermal properties from given force constants (25 atoms): 6 s on 4 vCPUs (AMD EPYC).", "phonopy, phonon density of states from given force constants (25 atoms): 3 s on 4 vCPUs (AMD EPYC).", "Together these used 7.1 vCPU-hours."]}}